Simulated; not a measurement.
{"formula": "C22H24Cl2Cu2F2N4O12", "space_group": "P-1", "property": "band gap", "method": {"name": "HSE06, without phonons or spin–orbit coupling", "program": "dft", "known_error": "In our tests on nine magnetic oxides of copper, HSE06's gap was always wider than the measured one, by 1.4 eV on average."}, "notes": ["Excitations within a partly filled d shell can absorb light far below this gap.", "Coordinates of k are in the reciprocal axes of the conventional cell.", "The remaining notes are on the crystal's structure and ground state.", "r²SCAN+rVV10 can choose the wrong magnetic order, or give one to a crystal that really has none."], "structure": {"cell": {"a": 7.707, "b": 8.056, "c": 10.515, "alpha": 100.87, "beta": 96.95, "gamma": 96.69}, "sites": [["N", "2i", 0.0971, 0.3075, 0.2283], ["N", "2i", 0.1976, 0.8992, 0.7669], ["H", "2i", 0.0228, 0.6951, 0.1675], ["H", "2i", 0.0686, 0.2014, 0.696], ["H", "2i", 0.0687, 0.4488, 0.4139], ["H", "2i", 0.0913, 0.5385, 0.7194], ["H", "2i", 0.0646, 0.8338, 0.5778], ["H", "2i", 0.1374, 0.7208, 0.3292], ["H", "2i", 0.1994, 0.9991, 0.3363], ["H", "2i", 0.2486, 0.7232, 0.6024], ["H", "2i", 0.316, 0.4901, 0.2909], ["H", "2i", 0.3388, 0.8208, 0.1432], ["H", "2i", 0.4449, 0.9777, 0.7277], ["H", "2i", 0.4157, 0.5025, 0.7851], ["Cu", "2i", 0.0168, 0.9038, 0.8712], ["C", "2i", 0.0128, 0.6236, 0.6759], ["C", "2i", 0.0538, 0.7793, 0.264], ["C", "2i", 0.1377, 0.7706, 0.6462], ["C", "2i", 0.2532, 0.3757, 0.2196], ["C", "2i", 0.2932, 0.1792, 0.0082], ["C", "2i", 0.348, 0.9954, 0.7947], ["C", "2i", 0.3586, 0.3131, 0.1192], ["C", "2i", 0.3649, 0.6555, 0.9635], ["C", "2i", 0.4023, 0.1306, 0.9114], ["C", "2i", 0.4248, 0.784, 0.0715], ["C", "2i", 0.4679, 0.6048, 0.8687], ["O", "2i", 0.1311, 0.102, 0.9952], ["O", "2i", 0.1471, 0.9369, 0.2487], ["O", "2i", 0.2547, 0.0834, 0.5146], ["O", "2i", 0.2962, 0.3862, 0.5648], ["O", "2i", 0.4487, 0.2377, 0.4067], ["O", "2i", 0.4737, 0.7628, 0.3681], ["Cl", "2i", 0.3828, 0.2373, 0.5297], ["F", "2i", 0.1976, 0.5738, 0.9511]], "relaxed_in": "r²SCAN+rVV10", "starting_structure": "a measured one from the Crystallography Open Database"}, "values": {"band_gap_eV": 3.15, "gap_type": "direct", "valence_top_at": "zone-boundary point k = (0.5, 0, −0.5)", "conduction_bottom_at": "zone-boundary point k = (0.5, 0, −0.5)", "least_direct_gap_eV": 3.15, "sizes_of_the_largest_moments_within_atomic_spheres_μB": {"Cu": 0.69}}, "ground_state": {"method": "r²SCAN+rVV10", "program": "dft", "energy_above_hull_meV_per_atom": 488, "band_gap_eV": 1.85, "magnetic_order": "antiferromagnetic"}, "notes_on_the_results": {"notes": ["The valence bands are as high at the zone-boundary point k = (0.5, 0, 0), to within 0.01 eV.", "The remaining notes are on the crystal's structure and ground state.", "Its volume ends 7% smaller than in the measured structure from which it began. The calculation leaves out thermal and zero-point expansion."]}, "run_times": {"this_property": ["HSE06 single point with band energies (68 atoms, 12 k-points, bands at 6 k-points, spin-polarised): 2.3 min on 32 vCPUs (Intel Xeon)."]}}